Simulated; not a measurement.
{"formula": "Zr2NiSi", "space_group": "Amm2", "property": "Bader charges", "method": {"name": "r²SCAN, with Bader's analysis of the density", "program": "our DFT code", "known_error": "In our tests on over 100 crystals, our DFT code's and VASP's mean charges of an element differed by 0.01 e in the median, and by about 0.3 e at most, in perchlorates, where our DFT code's match a calculation with all the electrons."}, "notes": ["A Bader charge is not an oxidation state: in a salt it's usually smaller, and in an alloy it also counts how the atoms share the space.", "Our own script averages the atoms' charges, and gives any maximum of the density on a bond between two like atoms of a non-metal or metalloid to those atoms.", "Electrons between the atoms, as in an electride, count as an atom's unless the density has a maximum there."], "caution": "The crystal's structure or ground state is in some doubt; see the notes after the results.", "values": {"mean_charges_e": {"Zr": 1.45, "Ni": -1.44, "Si": -1.46}, "mean_basin_volumes_Å3": {"Zr": 15.2, "Ni": 18.6, "Si": 20.8}}, "structure": {"cell": {"a": 3.759, "b": 3.72, "c": 9.984}, "sites": [["Zr", "2a", 0, 0, 0], ["Zr", "2b", 0.5, 0, 0.2902], ["Ni", "2a", 0, 0, 0.7185], ["Si", "2b", 0.5, 0, 0.5743]], "relaxed_in": "r²SCAN", "starting_structure": "a calculated one from the Alexandria database"}, "ground_state": {"method": "r²SCAN", "program": "our DFT code", "energy_above_hull_meV_per_atom": 57, "magnetic_order": "ferromagnetic", "kind_of_order_is_decided_in_this_method": false}, "notes_on_the_results": {"notes": ["The remaining notes are on the crystal's structure and ground state.", "Another structure of this formula, one from Alexandria in space group P2_1/m, lies 10 meV per atom below the crystal.", "The magnetic order is undecided, since the lowest states are too close to rank with confidence. DFT often gives a metal weak moments that the real one lacks, so this one's may not be real."]}, "run_times": {"this_property": ["Our DFT code, r²SCAN single point with Bader charges (4 atoms, 3,240 k-points, spin-polarised): 30 s on 16 vCPUs (AMD EPYC)."]}}